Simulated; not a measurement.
{"series": "Guests put into the same voids of amorphous Ta₅₀C₂₅N₂₅, in which only the guest changes", "guest": "In", "host": "amorphous Ta₅₀C₂₅N₂₅", "what": "One extra In atom, put in turn into each cell's roomiest void and the roomiest that lies 4.5 Å or more from that, and the lowest way that was found out of the place in which it comes to rest. That can be the site of a host atom, which it has pushed away. These are single hops, often uphill or with neighbours moving too, and not a path across the film.", "method": "Plane-wave PAW DFT in our DFT code, in neutral cells at the host's own lattice, with a Gaussian smearing of 0.1 eV and no vibrational terms. r²SCAN relaxed the atoms to about 0.025 eV/Å, and ran climbing-image elastic bands to 0.06, at the one k-point (¼, ¼, ¼) and without the program's default test that a top has only one unstable direction. Its energies are single points with a search for lower electronic states, on a shifted 2×2×2 mesh, with a smooth cutoff centred on 510 eV, and are extrapolated to no smearing. PBEsol and RPBE have the same structures, scaled to the host's volume in that functional, with no relaxation or search of their own, so a very low barrier can come out negative. They start from r²SCAN's state, or for a foreign guest from V to Ni afresh, with a moment on it.", "search": "The learned potential PET-MAD-S 1.6 let the guest fall, up to six times, to any lower state that it found within 2 Å or behind a barrier under 0.3 eV. It then pulled it in up to 16 directions until it rested in a well 2 Å or more away, and relaxed up to six of those paths. r²SCAN ran up to four of the lowest. From r²SCAN's start, another learned potential then made bands to up to 32 points around the guest, and r²SCAN ran up to three of the lowest. Where r²SCAN met a lower start, both searches proposed again from there, for up to six rounds in all. r²SCAN's lowest band from the last start that moves the guest 1.8 Å or more is given, with any that ends in a well preferred. In 2 of the voids a like guest's result pointed to a much lower path or site, so its path, or its whole structure with this guest in its place, was tried too, with more rounds from any lower start. ", "definitions": "The solution energy is the cell's with the guest, less the host's and that of an atom of the guest's element. Where the host relaxed to a lower state once the guest was taken out, that state is the reference (host_settled_by_eV). The barrier is the path's top over its start, and the top over the element is the sum of those two. Any settling of the glass along the path counts in its top and end. An element's reference is its crystal, relaxed in each functional: body-centred tetragonal In. A rate is (kT/h) exp(−barrier/kT), with that prefactor assumed, for a guest that is already at the start. It ignores the hop back, and so is no rate of diffusion. Neighbours lie within 0.45 Å of the sum of the two covalent radii. Charges and volumes are Bader's, and are null where the program warned of unstable basins at or beside the guest, and for Be, whose charges proved erratic. Moments are Hirshfeld's, and in a host that is otherwise no magnet a small one on the cell alone may be an artefact. atoms_near lists those within 3.6 Å of the guest, by their x, y and z from it in Å. band is at the one k-point, and gives each image's distance of the guest from its start in Å, and its energy in eV. Of the other bands, an unfinished one was usually stopped as too high, so its top is no saddle, and one to no well ends under 0.05 eV below its top. band's_warnings are the program's own codes. estimated_change_at_a_relaxed_volume_eV comes from the pressures and the bulk modulus, and isn't included in any value.", "lab_check": "This missed its check. It rests on three loose measurements of Cu's activation energy, with a mark of 25% on average. The last probably includes the energy of solution, and our mean top over the element is 58% under it. We found no value that we could use for amorphous Ta–N, Ta–Si–N, Ti–Si–N, W–N or a carbide. In 32 scored cases in metallic glasses the same barrier was on average 53% off, and too low in all. So these single hops' barriers and rates shouldn't be taken for those of long-range diffusion. No solution energy was checked.", "known_errors": "Sites differ, so in nitrides and carbides a case's mean solution energy has a standard error of about 0.24 eV (34% of its typical size), and its mean barrier one of 0.23 eV (18%). In other hosts those are 0.16 eV (26%) and 0.18 eV (16%). A missed path leaves a barrier too high, and a missed site leaves a solution energy too high and usually its barrier too low. A settling of the glass that no run exposed counts as binding, and leaves a solution energy too low. The later rounds of the search lowered the first round's top by over 0.1 eV in 161 of 791 voids. In 5% of hops the motion across the top is chiefly the host's, so the barrier of the guest's own step may differ. In 15 cases, a search twice as hard from another seed moved 90 solution energies by a mean of 0.24 eV (31% of their mean size): 22 down and 14 up by over 0.1 eV, and at worst by 2.0. It moved 88 barriers by a mean of 0.29 eV (22% of their mean size): 22 down and 24 up by over 0.1 eV, and at worst by 2.5. It moved those 15 cases' mean barriers by a mean of 0.16 eV (12% of their mean size). Going from the one k-point to the mesh moved 1309 barriers of voids and vacancies by a mean of 0.05 eV (5% of their mean size), and a 3×3×3 mesh then moved 16 voids' barriers by a mean of 0.02 eV (1% of their mean size). VASP's r²SCAN, on the same structures, differed from 23 barriers by a mean of 0.005 eV (0.5% of their mean size). The test of a top's order left 13 voids' barriers unchanged, 12 of them in metallic glasses. Three more, in trial cells of nitrides, gave no comparison, as the repeat found a lower start. No larger cell was tried.", "the_host": {"cells": "3 periodic cells with no surface, chosen from four or five for a low energy and no strong Bragg peak, though so small a cell can be partly ordered or demixed. Learned potentials quenched them from the melt (NEP89, under 1 GPa, at about 800 K/ps; PET-MAD-S 1.6 at about 400 K/ps), with springs to keep hot anions from pairing. The learned PET-MAD-S 1.6 annealed each briefly and kept whichever of 370 or more local disturbances, swaps of unlike atoms among them, lowered it, and r²SCAN relaxed it to about zero stress. Such a glass can still settle further, and a deposited film can be more porous, less pure or crystalline.", "atoms_in_a_cell": {"C": 28, "N": 28, "Ta": 56}, "in_r²SCAN_without_spin": {"density_g_cm3": 13.26, "one_cell's_rough_bulk_modulus_GPa": 240, "states_at_the_Fermi_level_per_eV_and_atom": 0.29, "mean_Bader_charges_e": {"C": -1.75, "N": -1.7, "Ta": 1.73}}}, "over_the_voids": {"solution_energy_eV": {"count": 6, "mean": {"r²SCAN": 2.04, "PBEsol": 1.6, "RPBE": 2.18}, "r²SCAN's_range": [1.22], "r²SCAN's_standard_error": 0.29, "methods'_agreement_beyond_0.05_eV": {"on_each_member's_sign": {"agree": 6, "disagree": 0}, "on_each_pair's_order": {"agree": 15, "disagree": 0}}}, "barrier_eV": {"count": 6, "mean": {"r²SCAN": 2.44, "PBEsol": 2.43, "RPBE": 2.25}, "r²SCAN's_range": [1.45, 3.64], "r²SCAN's_standard_error": 0.34, "methods'_agreement_beyond_0.05_eV": {"on_each_member's_sign": {"agree": 6, "disagree": 0}, "on_each_pair's_order": {"agree": 15, "disagree": 0}}}, "top_over_the_element_eV": {"count": 6, "mean": {"r²SCAN": 4.48, "PBEsol": 4.03, "RPBE": 4.43}, "r²SCAN's_range": [2.67, 5.21], "r²SCAN's_standard_error": 0.37, "methods'_agreement_beyond_0.05_eV": {"on_each_member's_sign": {"agree": 6, "disagree": 0}, "on_each_pair's_order": {"agree": 11, "disagree": 3, "too_close_to_tell": 1}}}}, "voids": [{"cell": 1, "solution_energy_eV": {"r²SCAN": 2.32, "PBEsol": 1.32, "RPBE": 2.29}, "barrier_eV": {"r²SCAN": 2.43, "PBEsol": 2.5, "RPBE": 2.34}, "top_over_the_element_eV": {"r²SCAN": 4.75, "PBEsol": 3.81, "RPBE": 4.63}, "end_over_start_eV": {"r²SCAN": 1.68, "PBEsol": 1.91, "RPBE": 1.61}, "log10_of_the_hop's_rate_per_s": {"100 °C": {"r²SCAN": -19.9, "PBEsol": -20.8, "RPBE": -18.7, "spread": 2.1}, "400 °C": {"r²SCAN": -5.0, "PBEsol": -5.5, "RPBE": -4.4, "spread": 1.1}}, "in_r²SCAN": {"start's_distance_from_the_void_Å": 1.5, "at_the_start": {"neighbours": {"Ta": {"count": 9, "shortest_Å": 2.8, "mean_Å": 3.1}}, "charge_e": -0.46, "volume_Å³": 23.7, "moment_μB": 0.0, "atoms_near": "Ta -2.01 -0.24 1.94; Ta 1.79 -1.29 -1.75; C 0.76 0.37 -2.72; Ta -0.32 2.09 -2.08; Ta 1.17 -2.47 1.28; N -0.61 1.85 2.32; Ta -1.51 -2.76 -0.01; N -3.06 0.76 0.27; Ta -1.87 2.51 0.61; C 2.49 -0.85 1.84; Ta 1.07 2.83 1.24; Ta 1.06 -0.05 3.17; Ta -0.80 -0.98 -3.13; N -0.73 -1.04 3.29; N -2.01 0.74 -2.80"}, "host_atoms_displaced_over_1_Å_at_the_start": {"C": 3, "N": 1, "Ta": 1}, "rise_in_the_cell's_pressure_on_insertion_GPa": 0.87, "estimated_change_at_a_relaxed_volume_eV": {"solution_energy": -0.02, "barrier": -0.08}, "at_the_top": {"neighbours": {"N": {"count": 3, "shortest_Å": 2.22, "mean_Å": 2.39}, "Ta": {"count": 9, "shortest_Å": 2.65, "mean_Å": 3.01}}, "charge_e": 0.19, "volume_Å³": 17.8, "moment_μB": 0.0, "atoms_near": "N 1.44 -0.89 1.43; N -0.36 1.44 -1.93; N -1.45 1.46 1.42; Ta 1.04 -0.47 -2.39; Ta -2.60 -0.32 0.97; Ta 0.15 -2.49 1.29; Ta -1.73 2.16 -0.64; Ta 2.91 -0.42 0.03; Ta -0.33 0.35 2.97; C 2.45 0.97 -1.64; Ta 1.30 2.70 -1.00; C -1.42 -1.44 2.47; Ta -2.15 -0.06 -2.63; N 2.56 -1.71 -1.51; Ta -1.99 -2.73 -0.93; C -3.32 0.75 -0.87"}, "moving_most_across_the_top": "the guest", "at_the_end": {"neighbours": {"Ta": {"count": 8, "shortest_Å": 2.53, "mean_Å": 2.9}}, "charge_e": -0.46, "volume_Å³": 19.6, "moment_μB": 0.0}, "jump_Å": 3.21, "neighbours_left_behind": 6, "other_atoms_that_moved_over_1_Å": ["N 3.1"], "band": [[0.0, 0.0], [0.1, 0.23], [0.4, 1.22], [0.4, 1.03], [0.6, 1.13], [0.7, 1.09], [0.8, 1.39], [1.3, 1.96], [2.1, 2.48], [2.8, 1.97], [3.2, 1.68]], "other_bands'_tops_eV": ["8.09", "3.06 (to no well)", "3.89 (unfinished)"], "moved_with_spin": false, "rise_in_the_cell's_pressure_from_start_to_top_GPa": 1.38}}, {"cell": 1, "solution_energy_eV": {"r²SCAN": 1.57, "PBEsol": 1.16, "RPBE": 1.88}, "barrier_eV": {"r²SCAN": 3.64, "PBEsol": 3.55, "RPBE": 3.41}, "top_over_the_element_eV": {"r²SCAN": 5.21, "PBEsol": 4.71, "RPBE": 5.29}, "end_over_start_eV": {"r²SCAN": 2.63, "PBEsol": 2.61, "RPBE": 2.33}, "log10_of_the_hop's_rate_per_s": {"100 °C": {"r²SCAN": -36.3, "PBEsol": -35.0, "RPBE": -33.1, "spread": 3.2}, "400 °C": {"r²SCAN": -14.1, "PBEsol": -13.4, "RPBE": -12.4, "spread": 1.7}}, "in_r²SCAN": {"start's_distance_from_the_void_Å": 1.8, "at_the_start": {"neighbours": {"C": {"count": 1, "shortest_Å": 2.31, "mean_Å": 2.31}, "Ta": {"count": 9, "shortest_Å": 2.74, "mean_Å": 3.1}}, "charge_e": 0.33, "volume_Å³": 18.0, "moment_μB": 0.0, "atoms_near": "C -1.42 -1.16 -1.39; C 1.34 2.17 -0.93; N -1.91 1.88 -0.55; Ta 1.66 -1.34 1.73; Ta -0.33 2.82 0.41; Ta -0.51 -2.82 -0.38; Ta 2.38 1.50 0.74; N -1.26 1.80 1.98; Ta 2.62 -1.26 -1.13; Ta 0.17 -1.38 -2.87; Ta -2.41 0.52 -2.08; C 0.24 -0.60 3.22; N -2.66 -0.42 1.96; Ta -3.09 -1.45 0.08; C 1.92 -0.15 -2.82; Ta -1.11 -2.15 2.55; N 1.22 2.63 2.08; C 0.68 -3.16 1.53"}, "host_atoms_displaced_over_1_Å_at_the_start": {"C": 3, "N": 2, "Ta": 5}, "rise_in_the_cell's_pressure_on_insertion_GPa": 1.11, "estimated_change_at_a_relaxed_volume_eV": {"solution_energy": -0.03, "barrier": -0.23}, "at_the_top": {"neighbours": {"N": {"count": 1, "shortest_Å": 2.32, "mean_Å": 2.32}, "Ta": {"count": 6, "shortest_Å": 2.59, "mean_Å": 2.84}}, "charge_e": -0.12, "volume_Å³": 19.5, "moment_μB": 0.0}, "moving_most_across_the_top": "the guest", "at_the_end": {"neighbours": {"C": {"count": 1, "shortest_Å": 2.29, "mean_Å": 2.29}, "Ta": {"count": 8, "shortest_Å": 2.68, "mean_Å": 2.89}}, "charge_e": -0.2, "volume_Å³": 19.4, "moment_μB": 0.0}, "jump_Å": 3.89, "neighbours_left_behind": 8, "other_atoms_that_moved_over_1_Å": ["C 4.1"], "band": [[0.0, 0.0], [0.2, 1.12], [0.4, 2.49], [0.6, 2.86], [0.4, 1.54], [0.2, 1.15], [1.7, 2.43], [3.0, 3.76], [3.8, 3.44], [3.8, 3.26], [3.9, 2.72]], "other_bands'_tops_eV": ["6.96 (unfinished)"], "moved_with_spin": false, "rise_in_the_cell's_pressure_from_start_to_top_GPa": 2.57}}, {"cell": 2, "solution_energy_eV": {"r²SCAN": 2.73, "PBEsol": 2.37, "RPBE": 2.8}, "barrier_eV": {"r²SCAN": 1.87, "PBEsol": 1.9, "RPBE": 1.66}, "top_over_the_element_eV": {"r²SCAN": 4.59, "PBEsol": 4.27, "RPBE": 4.46}, "end_over_start_eV": {"r²SCAN": -0.22, "PBEsol": -0.33, "RPBE": -0.28}, "log10_of_the_hop's_rate_per_s": {"100 °C": {"r²SCAN": -12.3, "PBEsol": -12.7, "RPBE": -9.5, "spread": 3.2}, "400 °C": {"r²SCAN": -0.8, "PBEsol": -1.1, "RPBE": 0.7, "spread": 1.8}}, "in_r²SCAN": {"start's_distance_from_the_void_Å": 0.5, "at_the_start": {"neighbours": {"C": {"count": 3, "shortest_Å": 2.33, "mean_Å": 2.5}, "N": {"count": 1, "shortest_Å": 2.24, "mean_Å": 2.24}, "Ta": {"count": 11, "shortest_Å": 2.69, "mean_Å": 3.08}}, "charge_e": 0.24, "volume_Å³": 16.1, "moment_μB": 0.0}, "host_atoms_displaced_over_1_Å_at_the_start": {}, "rise_in_the_cell's_pressure_on_insertion_GPa": 2.66, "estimated_change_at_a_relaxed_volume_eV": {"solution_energy": -0.03, "barrier": -0.15}, "at_the_top": {"neighbours": {"C": {"count": 2, "shortest_Å": 2.46, "mean_Å": 2.47}, "Ta": {"count": 7, "shortest_Å": 2.53, "mean_Å": 3.04}}, "charge_e": 0.21, "volume_Å³": 19.1, "moment_μB": 0.0, "atoms_near": "C -2.32 0.05 0.82; C 0.99 -2.17 -0.66; Ta -1.09 1.52 1.70; Ta -0.26 -1.24 -2.24; Ta 1.86 -0.60 1.98; N 1.16 0.35 -2.57; Ta 2.46 -0.78 -1.33; N -1.65 0.45 -2.58; N 0.79 1.30 2.74; N -2.00 -2.00 -1.39; C 2.08 2.51 0.19; Ta -1.59 2.74 -1.36; Ta -0.73 -3.38 -0.42; Ta 1.86 2.29 -1.95"}, "moving_most_across_the_top": "the guest", "at_the_end": {"neighbours": {"C": {"count": 1, "shortest_Å": 2.51, "mean_Å": 2.51}, "Ta": {"count": 9, "shortest_Å": 2.66, "mean_Å": 2.88}}, "charge_e": -0.45, "volume_Å³": 18.2, "moment_μB": 0.0}, "jump_Å": 3.92, "neighbours_left_behind": 12, "other_atoms_that_moved_over_1_Å": ["C 1.9"], "band": [[0.0, 0.0], [0.3, 0.49], [0.5, 0.43], [1.2, 1.08], [2.2, 1.82], [3.0, 1.31], [3.2, 1.69], [3.6, 1.05], [3.9, 0.36], [3.8, 0.15], [3.9, -0.29]], "other_bands'_tops_eV": ["1.82", "1.82", "3.67 (unfinished)"], "moved_with_spin": false, "rise_in_the_cell's_pressure_from_start_to_top_GPa": 1.77}}, {"cell": 2, "solution_energy_eV": {"PBEsol": 2.7, "RPBE": 3.02}, "barrier_eV": {"PBEsol": 2.17, "RPBE": 1.83}, "top_over_the_element_eV": {"PBEsol": 4.87, "RPBE": 4.85}, "end_over_start_eV": {"PBEsol": 1.76, "RPBE": 1.46}, "log10_of_the_hop's_rate_per_s": {"100 °C": {"r²SCAN": -14.5, "PBEsol": -16.4, "RPBE": -11.9, "spread": 4.5}, "400 °C": {"r²SCAN": -2.0, "PBEsol": -3.1, "RPBE": -0.6, "spread": 2.5}}, "in_r²SCAN": {"start's_distance_from_the_void_Å": 0.2, "at_the_start": {"neighbours": {"C": {"count": 1, "shortest_Å": 2.51, "mean_Å": 2.51}, "N": {"count": 1, "shortest_Å": 2.29, "mean_Å": 2.29}, "Ta": {"count": 9, "shortest_Å": 2.62, "mean_Å": 2.95}}, "charge_e": -0.01, "volume_Å³": 16.8, "moment_μB": 0.0}, "host_atoms_displaced_over_1_Å_at_the_start": {}, "rise_in_the_cell's_pressure_on_insertion_GPa": 2.92, "estimated_change_at_a_relaxed_volume_eV": {"solution_energy": -0.04, "barrier": -0.15}, "at_the_top": {"neighbours": {"C": {"count": 2, "shortest_Å": 2.43, "mean_Å": 2.44}, "N": {"count": 1, "shortest_Å": 2.03, "mean_Å": 2.03}, "Ta": {"count": 8, "shortest_Å": 2.56, "mean_Å": 3.09}}, "charge_e": 0.48, "volume_Å³": 16.6, "moment_μB": 0.0, "atoms_near": "N 0.85 -0.63 1.73; C -0.63 2.33 -0.34; C 0.79 2.19 -0.71; Ta -0.76 0.97 -2.25; Ta -1.31 -2.17 -0.70; Ta 2.23 1.03 1.15; N -2.22 -1.26 1.27; C -0.88 -1.17 -2.63; Ta -2.06 0.56 2.39; N 0.19 -3.14 0.71; Ta 2.22 1.23 -2.10; N 3.17 -0.99 0.42; Ta -0.78 -2.27 2.34; Ta -3.42 -0.20 -0.23; Ta 2.10 -2.34 1.53; C -3.03 1.59 0.82; N -2.91 0.76 -1.96"}, "moving_most_across_the_top": "the guest", "at_the_end": {"neighbours": {"C": {"count": 1, "shortest_Å": 2.19, "mean_Å": 2.19}, "N": {"count": 2, "shortest_Å": 2.11, "mean_Å": 2.31}, "Ta": {"count": 8, "shortest_Å": 2.68, "mean_Å": 2.99}}, "charge_e": 0.56, "volume_Å³": 15.6, "moment_μB": 0.0}, "jump_Å": 2.17, "neighbours_left_behind": 6, "other_atoms_that_moved_over_1_Å": ["Ta 1.4"], "band": [[0.0, 0.0], [0.0, 0.02], [0.1, 0.28], [0.2, 0.85], [0.4, 1.19], [0.8, 1.71], [1.3, 1.98], [1.6, 1.84], [1.9, 1.59], [2.2, 1.48]], "other_bands'_tops_eV": ["1.98", "4.35 (unfinished)", "4.83 (unfinished)"], "moved_with_spin": false, "rise_in_the_cell's_pressure_from_start_to_top_GPa": 1.62}}, {"cell": 3, "solution_energy_eV": {"r²SCAN": 1.5, "PBEsol": 1.06, "RPBE": 1.65}, "barrier_eV": {"r²SCAN": 3.23, "PBEsol": 3.19, "RPBE": 2.87}, "top_over_the_element_eV": {"r²SCAN": 4.73, "PBEsol": 4.26, "RPBE": 4.52}, "end_over_start_eV": {"r²SCAN": 3.12, "PBEsol": 3.06, "RPBE": 2.74}, "log10_of_the_hop's_rate_per_s": {"100 °C": {"r²SCAN": -30.8, "PBEsol": -30.2, "RPBE": -25.9, "spread": 4.9}, "400 °C": {"r²SCAN": -11.1, "PBEsol": -10.8, "RPBE": -8.4, "spread": 2.7}}, "in_r²SCAN": {"start's_distance_from_the_void_Å": 1.3, "at_the_start": {"neighbours": {"C": {"count": 1, "shortest_Å": 2.28, "mean_Å": 2.28}, "Ta": {"count": 8, "shortest_Å": 2.72, "mean_Å": 3.04}}, "charge_e": 0.28, "volume_Å³": 18.9, "moment_μB": 0.0}, "host_atoms_displaced_over_1_Å_at_the_start": {"C": 1, "N": 1, "Ta": 1}, "rise_in_the_cell's_pressure_on_insertion_GPa": 2.46, "estimated_change_at_a_relaxed_volume_eV": {"solution_energy": -0.12, "barrier": -0.37}, "at_the_top": {"neighbours": {"N": {"count": 1, "shortest_Å": 2.13, "mean_Å": 2.13}, "Ta": {"count": 7, "shortest_Å": 2.7, "mean_Å": 3.02}}, "charge_e": 0.32, "volume_Å³": 18.1, "moment_μB": 0.0}, "moving_most_across_the_top": "the guest", "at_the_end": {"neighbours": {"C": {"count": 1, "shortest_Å": 2.4, "mean_Å": 2.4}, "N": {"count": 1, "shortest_Å": 2.31, "mean_Å": 2.31}, "Ta": {"count": 6, "shortest_Å": 2.68, "mean_Å": 2.84}}, "charge_e": 0.19, "volume_Å³": 18.1, "moment_μB": 0.0}, "jump_Å": 2.76, "neighbours_left_behind": 6, "other_atoms_that_moved_over_1_Å": ["C 1.7", "Ta 1.1"], "band": [[0.0, 0.0], [0.2, 0.92], [0.3, 1.12], [0.4, 1.3], [0.3, 1.69], [0.5, 1.51], [0.6, 2.05], [0.6, 2.03], [1.4, 2.62], [2.3, 3.31], [2.8, 3.2]], "other_bands'_tops_eV": ["3.96 (unfinished)"], "proposed_paths_that_gave_no_band": 1, "moved_with_spin": false, "rise_in_the_cell's_pressure_from_start_to_top_GPa": 2.68}}, {"cell": 3, "doubts": ["Some of these results are doubtful; see the notes after them."], "solution_energy_eV": {"r²SCAN": 1.22, "PBEsol": 0.98, "RPBE": 1.46}, "barrier_eV": {"r²SCAN": 1.45, "PBEsol": 1.29, "RPBE": 1.38}, "top_over_the_element_eV": {"r²SCAN": 2.67, "PBEsol": 2.28, "RPBE": 2.84}, "end_over_start_eV": {"r²SCAN": 1.14, "PBEsol": 0.99, "RPBE": 1.0}, "log10_of_the_hop's_rate_per_s": {"100 °C": {"r²SCAN": -6.7, "PBEsol": -4.6, "RPBE": -5.7, "spread": 2.1}, "400 °C": {"r²SCAN": 2.3, "PBEsol": 3.5, "RPBE": 2.8, "spread": 1.2}}, "host_settled_by_eV": {"r²SCAN": 0.42}, "in_r²SCAN": {"start's_distance_from_the_void_Å": 1.3, "at_the_start": {"neighbours": {"C": {"count": 1, "shortest_Å": 2.61, "mean_Å": 2.61}, "N": {"count": 1, "shortest_Å": 2.23, "mean_Å": 2.23}, "Ta": {"count": 7, "shortest_Å": 2.64, "mean_Å": 2.93}}, "charge_e": -0.12, "volume_Å³": 19.7, "moment_μB": 0.0, "atoms_near": "N -1.87 0.22 1.21; C 0.62 1.92 -1.66; Ta 2.27 1.27 -0.46; Ta -2.21 -1.59 0.18; Ta -0.83 -0.24 -2.71; Ta 0.75 -2.61 -0.92; Ta 0.18 1.54 2.44; Ta 1.99 -1.54 1.84; N 0.51 -2.93 1.22; N 1.89 2.43 1.30; Ta 0.37 3.38 0.25; C -2.74 -0.79 -1.95; C 3.46 -0.18 0.82"}, "host_atoms_displaced_over_1_Å_at_the_start": {"N": 4}, "rise_in_the_cell's_pressure_on_insertion_GPa": 2.88, "estimated_change_at_a_relaxed_volume_eV": {"solution_energy": -0.13, "barrier": 0.05}, "at_the_top": {"neighbours": {"N": {"count": 1, "shortest_Å": 2.3, "mean_Å": 2.3}, "Ta": {"count": 8, "shortest_Å": 2.58, "mean_Å": 2.91}}, "charge_e": -0.18, "volume_Å³": 18.9, "moment_μB": 0.0}, "moving_most_across_the_top": "the guest", "at_the_end": {"neighbours": {"C": {"count": 1, "shortest_Å": 2.36, "mean_Å": 2.36}, "Ta": {"count": 9, "shortest_Å": 2.59, "mean_Å": 2.97}}, "charge_e": -0.31, "volume_Å³": 19.3, "moment_μB": 0.0}, "jump_Å": 2.9, "neighbours_left_behind": 5, "other_atoms_that_moved_over_1_Å": ["N 2.2", "N 1.2"], "band": [[0.0, 0.0], [0.1, 0.11], [0.3, 0.88], [0.3, 0.48], [0.8, 0.78], [1.9, 1.37], [2.9, 1.01]], "other_bands'_tops_eV": ["1.50 (unfinished)", "1.50 (unfinished)", "2.19 (unfinished)", "2.83 (unfinished)", "6.54 (unfinished)"], "moved_with_spin": false, "rise_in_the_cell's_pressure_from_start_to_top_GPa": -0.59}, "notes_on_the_results": {"doubts": ["The host settled by 0.4 eV around this guest, so its cell is no longer quite the one that other guests met."]}}], "run_times": ["a search for paths on the learned potential PET-MAD-S 1.6 (113 atoms): 6,562 s on 16 vCPUs (AMD EPYC).", "r²SCAN relaxations and elastic bands in our DFT code, for a guest in a void, 16 runs (113 atoms): 33 to 172 s each on one H100.", "searches for saddles and their ends with a learned potential, and not DFT, 8 runs (113 atoms): 13 to 145 s each on one shared H100.", "a search for paths on the learned potential PET-MAD-S 1.6, 2 runs (113 atoms): 1,612 to 1,798 s each on 4 vCPUs (AMD EPYC).", "searches for lower electronic states, and single points in r²SCAN, PBEsol and RPBE, in our DFT code, 8 runs (112 to 113 atoms): 43 to 129 s each on one H100.", "r²SCAN relaxation of an element's crystal in our DFT code (1 atoms): 19 s on 8 vCPUs (AMD EPYC).", "PBEsol relaxation of an element's crystal in our DFT code (1 atoms): 16 s on 8 vCPUs (AMD EPYC).", "RPBE relaxation of an element's crystal in our DFT code (1 atoms): 20 s on 8 vCPUs (AMD EPYC).", "searches for lower electronic states, and single points in r²SCAN, PBEsol and RPBE, in our DFT code, 2 runs (112 atoms): 37 to 47 s each on one H200."]}